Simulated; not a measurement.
{"formula": "LaPd2Zn4", "space_group": "P4_2/mnm", "property": "orbital make-up of the electronic states", "method": {"name": "r²SCAN, with Löwdin's projections of the states", "program": "our DFT code", "known_error": "In our tests on 61 crystals, our DFT code and VASP agreed within 0.05 eV on a centre and 1 point on a share nine times in ten, but another choice of orbitals often changes a share by 10 to 60% of itself, and typically moves a centre by 0.1 eV, or by 0.3 for an early metal's d and 0.7 for a metal's p."}, "notes": ["Our DFT code projects the states on free atoms' orbitals, made orthogonal by Löwdin's method, and our own script averages over energy, so counts and shares are approximate.", "A shell's centre is the mean energy of the middle 80% of its filled states, over all its element's atoms, and its marks are the means around their 10% and 90% points. Its count includes its share of the bonds, so a formally empty shell has one too.", "In our tests against measurement (in arXiv:1505.05245 and arXiv:2007.11150), r²SCAN put the d states of Zn and Cd 1.6 to 3.2 eV too high.", "Energies are from the Fermi level, and states are counted down to −12 eV, or −17 for La 5d and Zn 3d. A shell may have gaps between its marks, so its centre is a mean and needn't be a level. Weight in a distant band can pull a mark far out, and the centre too.", "Densities of states are of both spins, and are converged to about 5%, except beside narrow peaks and in dips. Those at the Fermi level are averaged over about 0.1 eV, so beside a steep edge they take in its tail.", "The d shell of La is wide enough to take in part of the neighbours' states, so its weight in the filled states and at the Fermi level can be too high.", "The f shell of La is empty in the free atom, so its count is mixed in from other states, and its weight in the filled states and at the Fermi level depends much on the projection."], "caution": "Some of these results are doubtful; see the notes after them.", "values": {"filled_shells": {"La 5d": {"electrons_per_atom": 2.5, "centre_eV": -2.77, "lower_mark_eV": -6.2, "upper_mark_eV": -0.3}, "La 4f": {"electrons_per_atom": 0.2, "centre_eV": -2.11, "lower_mark_eV": -4.7, "upper_mark_eV": -0.3}, "Pd 4d": {"electrons_per_atom": 9.5, "centre_eV": -3.47, "lower_mark_eV": -5.0, "upper_mark_eV": -2.5}, "Zn 3d": {"electrons_per_atom": 10.0, "centre_eV": -7.49, "lower_mark_eV": -7.9, "upper_mark_eV": -7.0}}, "states_at_the_fermi_level_per_eV_per_atom": 0.36, "mean_states_per_eV_per_atom_in_ranges_from_the_fermi_level": {"−1.5 to 0 eV": 0.35, "−0.3 to 0 eV": 0.35, "0 to 0.3 eV": 0.39, "0 to 1.5 eV": 0.42}, "shares_at_the_fermi_level_percent": {"La 5d": 34, "Pd 4d": 10, "La 4f": 3, "Zn 3d": 1, "the rest": 52}, "states_at_the_fermi_level_per_eV_per_atom_of_its_element": {"La 5d": 0.86, "La 4f": 0.086, "Pd 4d": 0.12, "Zn 3d": 0.007}}, "structure": {"cell": {"a": 7.576, "c": 4.254}, "sites": [["La", "2a", 0, 0, 0], ["Pd", "4f", 0.2749, 0.2749, 0], ["Zn", "8i", 0.1462, 0.592, 0]], "relaxed_in": "r²SCAN", "starting_structure": "a calculated one from the Alexandria database"}, "ground_state": {"method": "r²SCAN", "program": "our DFT code", "energy_above_hull_meV_per_atom": 0, "magnetic_order": "none"}, "notes_on_the_results": {"notes": ["Within 1.5 eV of the Fermi level the density of states, per eV and atom and averaged over about 0.1 eV, is highest (0.56) at +1.20 eV. Within 1.5 eV of the Fermi level it is lowest (0.29) at +0.90 eV.", "The rest of the states lies in shells that aren't named, such as most elements' outer s, or in no orbital, as between the atoms. At the Fermi level it is so large that the named shells are a poor description. Most metals' empty p shells aren't projected on, so their neighbours' counts and shares take in part of that weight."]}, "run_times": {"this_property": ["Our DFT code, r²SCAN single point with density of states (14 atoms, 200 k-points, 1,296-point k-mesh for the density of states): 24 s on 16 vCPUs (AMD EPYC)."]}}